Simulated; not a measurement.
{"formula": "Sc5Ni2Sn", "space_group": "I4/mcm", "property": "orbital make-up of the electronic states", "method": {"name": "r²SCAN, with Löwdin's projections of the states", "program": "our DFT code", "known_error": "In our tests on 61 crystals, our DFT code and VASP agreed within 0.05 eV on a centre and 1 point on a share nine times in ten, but another choice of orbitals often changes a share by 10 to 60% of itself, and typically moves a centre by 0.1 eV, or by 0.3 for an early metal's d and 0.7 for a metal's p."}, "notes": ["Our DFT code projects the states on free atoms' orbitals, made orthogonal by Löwdin's method, and our own script averages over energy, so counts and shares are approximate.", "The values leave out spin–orbit coupling."], "caution": "The crystal's structure or ground state is in some doubt; see the notes after the results.", "structure": {"cell": {"a": 7.191, "c": 12.427}, "sites": [["Sc", "4c", 0, 0, 0], ["Sc", "16l", 0.159, 0.659, 0.1342], ["Ni", "8h", 0.3713, 0.8713, 0], ["Sn", "4a", 0, 0, 0.25]], "relaxed_in": "r²SCAN", "starting_structure": "a calculated one from the Alexandria database"}, "values": {"filled_shells": null, "shares_at_the_fermi_level_percent": null}, "ground_state": {"method": "r²SCAN", "program": "our DFT code", "energy_above_hull_meV_per_atom": 31, "magnetic_order": "ferromagnetic", "kind_of_order_is_decided_in_this_method": false}, "notes_on_the_results": {"notes": ["A run for this analysis departs from the ground state's: a moment differs by 0.24 μB. So one of the two isn't converged, or they are in different states. For that reason its figures, which follow, don't count as the crystal's values. Filled states per atom, of the shells that this analysis covers, with their centre, and in brackets their mean energies around the 10% and the 90% mark: Sc 3d, 1.8 electrons at −1.56 eV (−3.51 to −0.16); Ni 3d, 8.9 electrons at −2.14 eV (−2.79 to −1.42); Sn 5s, 1.4 electrons at −7.83 eV (−8.29 to −5.02); Sn 5p, 3.6 electrons at −2.44 eV (−3.96 to −0.88). Energies are from the Fermi level, and states are counted down to −12 eV, or −17 for Sc 3d, Sn 5s and Sn 5p. A shell may have gaps between its marks, and a little weight in a distant band can pull either one far out. The d shell of Sc is wide enough to take in part of its neighbours' states, so its count can be too high.", "A run for this analysis departs from the ground state's: a moment differs by 0.24 μB. So one of the two isn't converged, or they are in different states. For that reason its figures, which follow, don't count as the crystal's values. States at the Fermi level, per eV and per atom of each element: Sc 3d 1.173, Ni 3d 0.324, Sn 5s 0.017 and Sn 5p 0.279. So the states there are 70% Sc 3d, 8% Ni 3d, 3% Sn 5p and 19% in other orbitals. The d shell of Sc is wide enough to take in part of its neighbours' states, so its share can be too high. All the states, of both spins, per eV and atom: 1.045 at the Fermi level. Below it they average 1.058 over 0.3 eV and 0.673 over 1.5 eV, and above it 1.193 and 1.213. Within 1.5 eV of the Fermi level, and averaged over about 0.1 eV, that density is highest (1.80) at the lower end of that range. It is lowest (0.25) at −1.25 eV.", "The remaining notes are on the crystal's structure and ground state.", "The magnetic order is undecided, since the lowest states are too close to rank with confidence. DFT often gives a metal weak moments that the real one lacks, so this one's may not be real."]}, "run_times": {"this_property": ["Our DFT code, r²SCAN single point with density of states, 2 runs (16 atoms, 11×11×11 k-mesh for the density of states, spin-polarised): 2.0 min (6×6×6 k-mesh) and 2.5 min (9×9×9 k-mesh) on 16 vCPUs."]}}